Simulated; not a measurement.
{"property": "core-level binding energies and their shifts (XPS)", "surface": "Mo(110), with half a layer of O in threefold hollows (2×1)", "species": "MoO2Cl2 (dichlorodioxomolybdenum), adsorbed whole. Its Mo is bonded to 1 Mo and 1 O of the surface; 1 of its O is bonded to 3 Mo of the surface; 1 of its O is bonded to 2 Mo of the surface.", "structure_from": "r²SCAN+rVV10 in our DFT code relaxed it, after a search with a learned potential. It's the lowest structure found in which the adsorbate stays whole, and its reactions, which may lead lower, weren't searched for. In that functional it lies at -2.54 eV from the clean slab and the free adsorbate.", "series": ["Core levels after adsorption of compounds of Mo on Mo(110), with half a layer of O in threefold hollows (2×1), changing the ligands", "Core levels after adsorption of MoO2Cl2 on metals with adsorbed O, changing the metal, with its usual cover of O", "Core levels after adsorption of MoO2Cl2 on the metals, nitrides and oxides that meet in selective deposition, changing the surface"], "slab": "The slab was cut from the bulk crystal, with 4 atomic layers. The lowest 2 are held at the bulk's places. Here its cell has 65 Mo, 10 O and 2 Cl in all, on 1.12 nm², which makes 0.89 of the added species per nm². The pattern of O is borrowed from W(110).", "definition": "A binding energy is the energy that takes one electron out of that atom's core shell, with the other electrons relaxed and the nuclei held, as in the main line of an X-ray photoelectron spectrum (XPS). It counts from the Fermi level. For a shift from a gas, the clean face's work function is added. A shift is this line less the other, so that a positive one is a higher binding energy. Its initial-state part is the change in the depth of the shell's Kohn–Sham level without a hole, and its final-state part is the rest, which is negative where the hole is better screened. Satellites, multiplets and vibrations are left out.", "method": "Plane-wave PAW DFT in VASP 6.6.1, in r²SCAN, RPBE and PBEsol, all on that one structure, with a cutoff of 450 eV, real-space projectors, Gaussian smearing of 0.15 eV, a Γ-centred 3×3 mesh, and the Coulomb kernel cut off across the vacuum. The PAW files are Mo_sv, O and Cl_GW. Each energy is the difference of two self-consistent total energies, with and without the hole (ΔSCF). The hole is spherical and has no spin, and the rest of the core is frozen. The runs have no spin. The electron goes to the Fermi level. Our own classical correction, for a charge and its mirror image with the calculated dipole, takes out the repulsion of the hole's periodic images. Charges are Bader's, from critic2, and count the hole's own. They're only a rough guide to a shift, since a hole makes its atom's basin swell, and the border between two atoms of one element moves easily. So a species' gain of Bader electrons overstates what the hole draws from the slab, most of all where its atom is bonded to the surface. A bond here is a distance within about 0.4 Å of the sum of two covalent radii.", "scale": "The calculation gives only differences, so each functional is made to match one measured line of each element, which no shift depends on: Mo 3d5/2 at 227.9 eV from the Fermi level in molybdenum (as given by the X-Ray Data Booklet); O 1s at 539.9 eV in H2O gas (as given by Ozaki et al., 2016); Cl 2p3/2 at 207.39 eV in HCl gas (as given by Beach, 1985).", "known_errors": "Our lab check was on faces of metals, clean and with atoms or small molecules. r²SCAN missed 19 measured shifts of the substrate's own top atoms by 0.07 eV on average, or 20% of their mean size (RPBE by 0.06 eV and PBEsol by 0.06 eV), and by 0.1 at most, and had the right sign in 15 of the 15 of 0.2 eV or more. It missed 34 binding energies by 0.20 eV on average, or 0.05% (RPBE by 0.26 eV and PBEsol by 0.27 eV), and by 0.7 at most. In a change of those from one species or surface to another it missed by 0.29 eV, or 23% of the changes' mean size. That met our own marks. It had no case like this one, with such a species on this sort of substrate, so these values' errors may be larger. A transition metal's own line in a compound is less sure: r²SCAN missed 6 measured shifts of Ti, Cr, Fe and Co between gases by 0.45 eV on average, or 18% (HSE06 by 0.30 eV). On the molecules by which we chose the PAW files, r²SCAN's shifts differed on average from those of all-electron PySCF, whose whole core relaxes, by 0.17 eV for Mo (3%; 4 molecules; 0.04 eV in the final-state part alone), 0.03 eV for O (2%; 8 molecules; 0.05 eV in the final-state part alone) and 0.09 eV for Cl (3%; 7 molecules; 0.03 eV in the final-state part alone). In tests on Al, Cu or Ru, a line moved by 0.02 eV on average and 0.07 at most with the holes twice as far apart, at the same coverage (6 holes, in PBEsol); by 0.01 eV on average and 0.02 at most with a finer k-mesh (6 holes, in PBEsol); by 0.04 eV on average and 0.14 at most with a cutoff of 600 eV and exact projectors (6 holes, in r²SCAN). At the top of a tall species the holes' distance moved one by 0.11 eV. No thicker slab of a metal was tested. No shift of a surface species from a free molecule was checked against measurements, and such a one also has the error of the face's vacuum level. The lines are for this coverage, and include the field of the species in the other cells. In three PBEsol tests outside metals, a quarter of the coverage moved a line by 0.14 to 0.37 eV, or 14 to 27% of the species' change to the vacuum level. A line also depends on its structure: bonds 0.02 Å shorter moved one molecule's Hf 4f by 0.22 eV.", "doubts_on_the_structure": ["It counts as whole, but has 1 Mo–O bond stretched by over 18%, and so has gone part of the way to a reaction."], "substrate": {"about": "Its own lines are of a hole in a supercell of 64 atoms of the bulk crystal, at the slab's calculated lattice. The scales' crystals have lattices of their own, so even a pure metal's line can differ a little from the one that sets its scale.", "binding_energy_eV": {"Mo 3d5/2": {"r²SCAN": 227.9, "RPBE": 227.9, "PBEsol": 227.9}}, "clean_face's_work_function_eV": {"r²SCAN": 5.09, "RPBE": 4.9, "PBEsol": 5.16}, "work_function_with_the_species_in_r²SCAN_eV": 5.62}, "lines": [{"line": "Mo 3d5/2", "atom": "Mo1", "which_is": "Mo in MoO2Cl2, bonded to 2 O and 2 Cl, and to O and Mo of the surface", "atoms_like_it_with_itself": 1, "bond_lengths_ang": {"O": [1.79, 2.07], "Cl": [2.26, 2.27], "surface O": [2.1], "surface Mo": [2.63]}, "height_over_the_clean_face's_outermost_heavy_atom_ang": 1.3, "binding_energy_eV": {"r²SCAN": 229.84, "RPBE": 229.65, "PBEsol": 229.63}, "shifts": [{"from": "the substrate's own line", "eV": {"r²SCAN": 1.95, "RPBE": 1.75, "PBEsol": 1.74}, "initial-state_part_in_r²SCAN_eV": 2.19, "final-state_part_in_r²SCAN_eV": -0.24}, {"from": "free MoO2Cl2's Mo bonded to 2 O and 2 Cl", "eV": {"r²SCAN": -4.68, "RPBE": -4.6, "PBEsol": -4.35}, "initial-state_part_in_r²SCAN_eV": -0.57, "final-state_part_in_r²SCAN_eV": -4.11}], "in_r²SCAN": {"bader_charge_without_and_with_the_hole_e": [2.08, 1.66], "species'_gain_of_bader_electrons_with_the_hole": 1.17, "correction_for_the_hole's_images_already_included_eV": 0.0}}, {"line": "O 1s", "atom": "O2", "which_is": "O in MoO2Cl2, bonded to Mo, and to 3 Mo of the surface", "atoms_like_it_with_itself": 1, "bond_lengths_ang": {"Mo": [2.07], "surface Mo": [2.04, 2.2, 2.2]}, "height_over_the_clean_face's_outermost_heavy_atom_ang": 0.2, "binding_energy_eV": {"r²SCAN": 530.71, "RPBE": 530.77, "PBEsol": 531.02}, "shifts": [{"from": "free MoO2Cl2's O bonded to Mo", "eV": {"r²SCAN": -2.59, "RPBE": -2.58, "PBEsol": -2.29}, "initial-state_part_in_r²SCAN_eV": 0.21, "final-state_part_in_r²SCAN_eV": -2.8}], "in_r²SCAN": {"bader_charge_without_and_with_the_hole_e": [-1.11, -0.77], "species'_gain_of_bader_electrons_with_the_hole": 0.72, "correction_for_the_hole's_images_already_included_eV": 0.0}}, {"line": "Cl 2p3/2", "atom": "Cl3", "which_is": "Cl in MoO2Cl2, bonded to Mo", "atoms_like_it_with_itself": 2, "bond_lengths_ang": {"Mo": [2.27]}, "height_over_the_clean_face's_outermost_heavy_atom_ang": 2.8, "binding_energy_eV": {"r²SCAN": 197.91, "RPBE": 198.01, "PBEsol": 198.04}, "shifts": [{"from": "free MoO2Cl2's Cl bonded to Mo", "eV": {"r²SCAN": -3.54, "RPBE": -3.51, "PBEsol": -3.38}, "initial-state_part_in_r²SCAN_eV": -1.07, "final-state_part_in_r²SCAN_eV": -2.47}], "in_r²SCAN": {"bader_charge_without_and_with_the_hole_e": [-0.46, 0.06], "species'_gain_of_bader_electrons_with_the_hole": 0.72, "range_of_the_like_atoms'_initial-state_shifts_from_this_one_eV": [0.0, 0.12], "correction_for_the_hole's_images_already_included_eV": -0.06}}, {"line": "O 1s", "atom": "O4", "which_is": "O in MoO2Cl2, bonded to Mo, and to 2 Mo of the surface", "atoms_like_it_with_itself": 1, "bond_lengths_ang": {"Mo": [1.79], "surface Mo": [2.17, 2.49]}, "height_over_the_clean_face's_outermost_heavy_atom_ang": 0.8, "binding_energy_eV": {"r²SCAN": 530.67, "RPBE": 530.69, "PBEsol": 530.89}, "shifts": [{"from": "free MoO2Cl2's O bonded to Mo", "eV": {"r²SCAN": -2.62, "RPBE": -2.66, "PBEsol": -2.41}, "initial-state_part_in_r²SCAN_eV": 0.3, "final-state_part_in_r²SCAN_eV": -2.92}], "in_r²SCAN": {"bader_charge_without_and_with_the_hole_e": [-0.97, -0.69], "species'_gain_of_bader_electrons_with_the_hole": 0.79, "correction_for_the_hole's_images_already_included_eV": 0.0}}, {"line": "Mo 3d5/2", "atom": "Mo5", "which_is": "surface Mo bonded to O and 10 Mo, and to O and Mo of the species", "atoms_like_it_with_itself": 1, "bond_lengths_ang": {"O": [2.13], "Mo": "2.60 to 3.17", "species O": [2.04], "species Mo": [2.63]}, "height_over_the_clean_face's_outermost_heavy_atom_ang": -1.3, "binding_energy_eV": {"r²SCAN": 227.93, "RPBE": 227.92, "PBEsol": 227.91}, "shifts": [{"from": "the substrate's own line", "eV": {"r²SCAN": 0.03, "RPBE": 0.02, "PBEsol": 0.01}, "initial-state_part_in_r²SCAN_eV": 0.05, "final-state_part_in_r²SCAN_eV": -0.02}], "in_r²SCAN": {"bader_charge_without_and_with_the_hole_e": [0.49, 0.02], "correction_for_the_hole's_images_already_included_eV": 0.0}}, {"line": "O 1s", "atom": "O6", "which_is": "surface O bonded to 3 Mo, and to Mo of the species", "atoms_like_it_with_itself": 1, "bond_lengths_ang": {"Mo": [2.08, 2.13, 2.15], "species Mo": [2.1]}, "height_over_the_clean_face's_outermost_heavy_atom_ang": 0.1, "binding_energy_eV": {"r²SCAN": 530.79, "RPBE": 530.85, "PBEsol": 531.1}, "in_r²SCAN": {"bader_charge_without_and_with_the_hole_e": [-1.12, -0.77], "correction_for_the_hole's_images_already_included_eV": 0.0}}, {"line": "Mo 3d5/2", "atom": "Mo7", "which_is": "surface Mo bonded to O and 10 Mo, and to O of the species", "atoms_like_it_with_itself": 2, "bond_lengths_ang": {"O": [2.07], "Mo": "2.59 to 3.28", "species O": [2.2]}, "height_over_the_clean_face's_outermost_heavy_atom_ang": -1.1, "binding_energy_eV": {"r²SCAN": 228.2, "RPBE": 228.15, "PBEsol": 228.15}, "shifts": [{"from": "the substrate's own line", "eV": {"r²SCAN": 0.3, "RPBE": 0.25, "PBEsol": 0.25}, "initial-state_part_in_r²SCAN_eV": 0.45, "final-state_part_in_r²SCAN_eV": -0.15}], "in_r²SCAN": {"bader_charge_without_and_with_the_hole_e": [0.58, 0.14], "range_of_the_like_atoms'_initial-state_shifts_from_this_one_eV": [0.0, 0.05], "correction_for_the_hole's_images_already_included_eV": 0.0}}, {"line": "Mo 3d5/2", "atom": "Mo8", "which_is": "surface Mo bonded to 2 O and 10 Mo, and to O of the species", "atoms_like_it_with_itself": 2, "bond_lengths_ang": {"O": [2.02, 2.06], "Mo": "2.61 to 3.18", "species O": [2.49]}, "height_over_the_clean_face's_outermost_heavy_atom_ang": -1.1, "binding_energy_eV": {"r²SCAN": 228.38, "RPBE": 228.33, "PBEsol": 228.33}, "shifts": [{"from": "the substrate's own line", "eV": {"r²SCAN": 0.49, "RPBE": 0.43, "PBEsol": 0.43}, "initial-state_part_in_r²SCAN_eV": 0.56, "final-state_part_in_r²SCAN_eV": -0.07}], "in_r²SCAN": {"bader_charge_without_and_with_the_hole_e": [0.76, 0.3], "range_of_the_like_atoms'_initial-state_shifts_from_this_one_eV": [0.0, 0.1], "correction_for_the_hole's_images_already_included_eV": 0.0}}], "agreement_of_the_functionals": {"shifts_whose_sign_they_agree_on": 7, "shifts_whose_sign_they_disagree_on": 0, "other_shifts_within_0.1_eV_of_zero_in_one_or_more": 1, "their_mean_span": "0.17 eV, or 8% of the shifts' mean size"}, "clean_face's_top_atoms'_binding_energies_in_r²SCAN_eV": ["O bonded to 3 Mo, 0.0 Å deep: 530.12", "Mo bonded to 2 O and 10 Mo, 1.1 Å deep: 228.29", "Mo bonded to O and 10 Mo, 1.2 Å deep: 228.05", "Mo bonded to 14 Mo, 3.4 Å deep: 228.01"], "structure": {"about": "In Å, with z along the outward normal. The atoms with lines are numbered, and the rest of the species and the slab's nearest atoms follow.", "cell_ang": [[10.891, 0.0, 0.0], [-3.63, 10.268, 0.0], [0.0, 0.0, 21.0]], "atoms": ["Mo1 0.00 0.00 0.00", "O2 -1.24 1.25 -1.09", "Cl3 1.69 0.01 1.52", "O4 -0.29 -1.70 -0.49", "Mo5 -0.11 0.44 -2.59", "O6 1.28 1.19 -1.16", "Mo7 -1.12 3.02 -2.39", "Mo8 -1.85 -2.20 -2.37", "Cl -1.60 0.30 1.57", "O -3.27 -1.28 -1.27", "O -2.38 -3.86 -1.27", "O 0.39 3.85 -1.25", "Mo 2.71 0.33 -2.41", "Mo 1.76 2.88 -2.39", "Mo 0.76 -2.13 -2.34", "Mo -2.78 0.38 -2.40", "Mo -3.71 2.95 -2.41", "Mo 0.87 1.70 -4.64", "Mo -0.97 -0.92 -4.66", "O 2.28 -1.28 -1.24", "Mo -1.96 5.55 -2.44", "Mo -0.95 -4.78 -2.39", "Mo -1.88 1.68 -4.66", "Mo -0.06 4.24 -4.60", "Mo -2.78 -3.48 -4.61", "Mo -4.68 -2.09 -2.48", "O -4.20 1.33 -1.28", "Mo -2.78 4.24 -4.66", "Mo 1.78 -0.90 -4.61", "Mo 0.87 5.45 -2.39", "Mo -3.79 -4.66 -2.45", "Mo -0.05 -3.46 -4.63", "Mo -3.68 -0.91 -4.62"]}, "run_times": ["the ground state of a slab in VASP, in PBEsol and then RPBE and then r²SCAN (77 atoms): 3,572 s on 16 vCPUs (AMD EPYC).", "a core hole of a slab in VASP, in PBEsol and then RPBE and then r²SCAN, 8 runs (77 atoms): 2,824 to 7,763 s each on 16 vCPUs (AMD EPYC, Intel Xeon)."]}